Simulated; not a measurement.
{"material": "amorphous SiO₂/largely crystalline HfO₂ with an oxide layer of Bi, at 10.9×10¹⁴ cations/cm²", "family": "thinner and thicker dipole layers between amorphous silica and largely crystalline hafnia", "design": {"dopant": "Bi", "codopant": null, "share": 50, "cations": 12}, "added_cations_1e14_per_cm2": {"Bi": 10.88}, "method": "Learned potentials made this structure. NEP89 quenched the two films, and PET-MAD relaxed them, and then, with every mass set to 25 u, melted the middle of the stack at 5000 K, held it at 3200 K for 4.5 ps, cooled it to 1400 K in 9 ps and then to 100 K, and relaxed it. r²SCAN at 500 eV (PAW, Γ point, dipole correction) then relaxed it for up to 12 steps, towards 0.12 eV/Å. Atoms tagged 0 stayed where the potentials put them, and those tagged 2 moved as one body. The undoped stacks' and crystalline oxides' values were calculated beforehand in the DFT code, with the same PAW files. A threshold shift is the vacuum step of a blank, which is the same stack with a layer of HfO₂, less this stack's. The blank's layer has as many cations as this one. What HSE06 adds to the blank is taken from a blank with eight. No cell was tested for whether bonds still join the silica to the hafnia.", "check_against_measurements": "At this dose the method failed its check. With La, Al and Y, mean shifts from the blank were 0.37 V off, where predicting no shift gives 0.29, though the three came out in the measured order. From the stack with no layer, which wasn't the check's zero, they were 0.20 V off. The measured values were interpolated or scaled from other doses, and the other elements and quantities are unchecked at this one. No measured shift was compared for Bi.", "limits": "There is no silicon channel, gate metal or fixed charge, and the layer was put at the interface by hand. The potentials have no explicit long-range electrostatics. PET-MAD's energies favour large dipoles more than r²SCAN's do, so it probably exaggerates differences between layers. The slab's free faces can set its gap. The melt's height is fixed by an assumed volume for each oxide, which the added thickness mostly repeats.", "note": "This is one small glass. Its step scatters from glass to glass by 0.6 to 1.2 V, depending on the layer, so only the mean of many is a prediction. A state's shares are as the DFT code divides it among the atoms, and another division would give other shares.", "zero_of_the_shifts": "The blank only adds HfO₂ to HfO₂, which should shift nothing, yet its vacuum step lies 0.41 ± 0.05 V from that of the stack with no layer, for an unknown cause. So the zero of these shifts is unsure by about that much, and those from the blank were mostly more negative than the measured ones.", "threshold_shift_of_all_cells_V": {"mean": -0.987, "standard_error": 0.062, "cells": 127, "mean_from_the_stack_with_no_layer": -0.577}, "r2SCAN": {"vacuum_step_hafnia_less_silica_eV": -0.7, "slab_gap_eV": 2.887, "highest_filled_state_shares": {"Si": 0.0, "O": 0.77, "Hf": 0.02, "Bi": 0.21}, "lowest_empty_state_shares": {"Si": 0.0, "O": 0.45, "Hf": 0.05, "Bi": 0.5}, "threshold_shift_V": -1.122, "largest_force_left_eV_per_angstrom": 0.052, "dopants": {"Bi": {"effective_coordination_number": 4.09, "oxygen_bond_angstrom": 2.223, "share_of_its_oxygens_on_Si": 0.07, "share_of_its_oxygens_on_Hf": 0.67}}, "Si_O_Si_bridges": 47, "oxygens_on_one_Si": 2, "O_O_bonds": 0}, "structure_from_the_learned_potentials": {"cell_angstrom": [10.5, 10.5, 31.0], "elements": "Si Si Si O O O O O Si O O O O O O O O O Si O Si O O O Si O O O O O Si O Si O O Si Si O Si Si Si O O O Si O O O Si O O Si O Si Si O O O O O O O O Si O O O Si Si O Si Si Hf O O Hf Hf O Hf O O O O O O Hf O Hf O Hf Hf O O Hf Hf O O O O Hf O O Hf O O O O Hf Hf Hf O Hf O O O O O Hf O O O O O Hf O Hf Hf O Hf O O O Hf O Hf O O O O O Hf O O O Bi O O Bi O Bi O O O Bi Bi O Bi O O O O Bi Bi Bi Bi O Bi Bi O O O O O O", "tags": "101000110010010110110100101010110101100011110110011011010001100101011000122122212221121222221212122211121121112211112121112121221111222221211121111111111111111111111111111111", "positions_angstrom": [[4.95, 8.36, 11.132], [5.356, 6.507, 5.754], [5.486, 1.708, 9.075], [4.18, 5.397, 5.593], [1.628, 4.806, 5.521], [1.114, 8.47, 7.688], [4.647, 2.613, 10.118], [6.989, 5.377, 11.097], [8.049, 5.33, 5.965], [6.78, 2.412, 8.418], [4.287, 0.404, 16.131], [6.089, 2.103, 5.902], [2.906, 4.525, 7.817], [2.927, 2.315, 12.136], [0.042, 10.028, 5.889], [8.479, 3.256, 11.4], [5.008, 6.913, 11.912], [6.75, 5.894, 5.16], [3.017, 5.577, 9.095], [5.923, 9.408, 11.957], [1.043, 8.726, 6.095], [5.537, 8.064, 9.648], [2.514, 9.02, 5.536], [9.442, 9.755, 8.222], [0.722, 1.473, 9.382], [4.476, 9.098, 7.44], [3.465, 8.985, 10.926], [7.927, 3.803, 6.474], [1.725, 10.16, 12.423], [8.487, 1.21, 6.671], [8.515, 4.806, 10.882], [1.921, 0.464, 9.83], [0.017, 8.71, 8.845], [9.768, 5.615, 11.549], [3.513, 2.834, 5.88], [1.419, 2.811, 11.743], [9.164, 1.79, 11.443], [0.571, 7.324, 5.435], [4.574, 1.642, 6.253], [4.758, 7.742, 8.274], [4.467, 2.677, 11.724], [9.744, 1.201, 10.063], [6.116, 0.513, 9.982], [5.444, 1.509, 12.347], [0.358, 5.767, 5.874], [1.203, 2.855, 10.116], [0.761, 8.851, 10.276], [5.62, 6.753, 7.336], [9.351, 6.058, 8.4], [1.748, 5.68, 10.144], [8.866, 4.821, 9.314], [4.083, 9.208, 5.859], [4.414, 5.286, 9.935], [0.943, 5.738, 11.62], [9.804, 0.37, 7.093], [9.613, 7.404, 9.196], [4.896, 7.964, 5.134], [0.142, 5.61, 7.495], [4.504, 1.344, 7.858], [7.984, 0.763, 11.958], [0.074, 1.978, 12.344], [0.369, 1.413, 7.798], [4.37, 0.25, 5.435], [5.354, 5.44, 11.257], [9.456, 5.36, 5.139], [1.397, 6.876, 12.62], [3.315, 7.041, 8.44], [1.977, 9.712, 10.928], [6.413, 0.42, 11.574], [8.207, 6.273, 7.286], [3.06, 4.377, 6.194], [7.349, 2.369, 6.882], [4.886, 4.784, 18.419], [9.877, 5.204, 25.809], [6.381, 8.01, 25.865], [8.152, 10.393, 21.637], [1.131, 9.162, 25.434], [9.879, 10.454, 25.81], [8.128, 3.911, 25.438], [9.827, 0.753, 18.569], [1.129, 7.692, 24.043], [1.128, 5.167, 23.851], [2.878, 5.204, 25.805], [9.613, 3.839, 21.555], [8.477, 9.098, 20.04], [2.879, 1.328, 24.335], [4.882, 6.177, 19.976], [8.131, 9.161, 25.438], [6.376, 2.761, 25.866], [6.378, 1.325, 24.34], [1.128, 3.912, 25.433], [8.127, 2.44, 24.052], [4.56, 1.061, 20.224], [2.88, 6.578, 24.335], [8.061, 5.133, 21.727], [4.637, 10.417, 23.852], [6.244, 9.25, 21.339], [2.88, 8.014, 25.86], [4.634, 5.168, 23.853], [4.629, 3.911, 25.435], [4.306, 3.62, 20.634], [2.837, 5.855, 22.119], [1.28, 10.174, 21.695], [8.13, 7.691, 24.049], [2.116, 1.835, 17.805], [0.744, 6.18, 20.139], [8.128, 5.164, 23.855], [4.846, 9.142, 17.055], [9.871, 7.706, 20.648], [2.993, 2.39, 19.594], [4.632, 7.692, 24.047], [9.877, 1.325, 24.338], [5.882, 4.572, 16.682], [9.443, 3.474, 18.786], [3.522, 5.809, 14.908], [8.276, 6.442, 20.171], [8.128, 10.415, 23.855], [6.126, 2.407, 20.567], [6.378, 5.202, 25.812], [9.927, 1.087, 22.031], [6.483, 3.853, 21.917], [1.388, 3.39, 20.511], [1.127, 10.417, 23.851], [10.052, 2.231, 20.206], [9.882, 8.013, 25.861], [4.504, 10.286, 21.778], [4.633, 9.162, 25.436], [1.127, 2.44, 24.044], [0.958, 4.966, 21.702], [1.394, 0.918, 20.046], [6.347, 1.105, 22.234], [9.852, 6.329, 22.258], [6.38, 6.575, 24.339], [4.63, 2.442, 24.046], [9.878, 6.576, 24.337], [6.38, 10.452, 25.814], [2.88, 10.454, 25.804], [3.466, 9.24, 18.466], [2.877, 2.764, 25.859], [6.644, 9.378, 17.813], [4.764, 5.232, 21.75], [2.836, 1.035, 22.278], [9.879, 2.763, 25.863], [9.978, 9.087, 22.073], [5.452, 6.372, 15.337], [4.95, 6.951, 17.377], [9.536, 1.652, 15.436], [8.446, 0.259, 17.058], [4.608, 2.679, 18.189], [6.631, 7.923, 19.665], [1.931, 1.007, 14.923], [1.972, 8.863, 14.962], [2.864, 4.457, 18.468], [1.67, 6.727, 14.939], [0.817, 4.932, 17.896], [6.684, 4.03, 19.276], [7.737, 3.412, 17.454], [8.93, 4.674, 16.242], [1.314, 4.291, 12.337], [4.843, 8.512, 15.15], [6.405, 6.395, 22.244], [3.384, 2.427, 16.262], [3.503, 10.102, 14.14], [1.194, 10.265, 18.024], [10.052, 3.609, 14.814], [4.919, 4.168, 12.21], [2.657, 7.43, 19.349], [0.232, 10.376, 14.394], [0.909, 8.825, 19.843], [7.963, 1.501, 20.306], [2.976, 9.036, 21.534], [1.653, 6.918, 17.419], [1.276, 3.987, 15.928], [9.973, 9.541, 16.334]]}, "structure_after_r2SCAN": {"cell_angstrom": [10.5, 10.5, 31.0], "elements": "Si Si Si O O O O O Si O O O O O O O O O Si O Si O O O Si O O O O O Si O Si O O Si Si O Si Si Si O O O Si O O O Si O O Si O Si Si O O O O O O O O Si O O O Si Si O Si Si Hf O O Hf Hf O Hf O O O O O O Hf O Hf O Hf Hf O O Hf Hf O O O O Hf O O Hf O O O O Hf Hf Hf O Hf O O O O O Hf O O O O O Hf O Hf Hf O Hf O O O Hf O Hf O O O O O Hf O O O Bi O O Bi O Bi O O O Bi Bi O Bi O O O O Bi Bi Bi Bi O Bi Bi O O O O O O", "tags": "101000110010010110110100101010110101100011110110011011010001100101011000122122212221121222221212122211121121112211112121112121221111222221211121111111111111111111111111111111", "positions_angstrom": [[4.937, 8.375, 11.142], [5.356, 6.507, 5.754], [5.482, 1.713, 9.077], [4.18, 5.397, 5.593], [1.628, 4.806, 5.521], [1.114, 8.47, 7.688], [4.643, 2.624, 10.113], [6.973, 5.388, 11.079], [8.049, 5.33, 5.965], [6.78, 2.412, 8.418], [3.92, 0.473, 16.145], [6.089, 2.103, 5.902], [2.906, 4.525, 7.817], [2.92, 2.325, 12.134], [0.042, 10.028, 5.889], [8.427, 3.241, 11.337], [4.989, 6.92, 11.905], [6.75, 5.894, 5.16], [3.007, 5.578, 9.094], [5.926, 9.415, 11.954], [1.043, 8.726, 6.095], [5.517, 8.078, 9.653], [2.514, 9.02, 5.536], [9.442, 9.755, 8.222], [0.733, 1.47, 9.38], [4.476, 9.098, 7.44], [3.455, 9.014, 10.963], [7.927, 3.803, 6.474], [1.607, 10.22, 12.362], [8.487, 1.21, 6.671], [8.49, 4.8, 10.86], [1.933, 0.446, 9.778], [0.017, 8.71, 8.845], [9.742, 5.592, 11.538], [3.513, 2.834, 5.88], [1.404, 2.826, 11.752], [9.151, 1.797, 11.42], [0.571, 7.324, 5.435], [4.574, 1.642, 6.253], [4.758, 7.742, 8.274], [4.458, 2.685, 11.72], [9.76, 1.184, 10.064], [6.103, 0.515, 9.979], [5.445, 1.526, 12.337], [0.358, 5.767, 5.874], [1.212, 2.847, 10.118], [0.769, 8.834, 10.259], [5.62, 6.753, 7.336], [9.351, 6.058, 8.4], [1.723, 5.679, 10.117], [8.859, 4.818, 9.296], [4.083, 9.208, 5.859], [4.402, 5.29, 9.931], [0.92, 5.742, 11.598], [9.804, 0.37, 7.093], [9.607, 7.405, 9.191], [4.896, 7.964, 5.134], [0.142, 5.61, 7.495], [4.504, 1.344, 7.858], [7.976, 0.763, 11.941], [0.032, 2.038, 12.334], [0.369, 1.413, 7.798], [4.37, 0.25, 5.435], [5.339, 5.45, 11.252], [9.456, 5.36, 5.139], [1.337, 6.914, 12.569], [3.315, 7.041, 8.44], [1.96, 9.724, 10.91], [6.404, 0.427, 11.571], [8.207, 6.273, 7.286], [3.06, 4.377, 6.194], [7.349, 2.369, 6.882], [4.414, 4.862, 18.358], [9.349, 5.246, 25.764], [5.852, 8.053, 25.819], [7.623, 10.46, 21.598], [0.602, 9.204, 25.388], [9.351, 10.496, 25.765], [7.599, 3.953, 25.393], [9.323, 0.768, 18.474], [0.601, 7.734, 23.998], [0.599, 5.21, 23.806], [2.349, 5.246, 25.759], [9.081, 3.897, 21.455], [7.959, 9.165, 20.029], [2.351, 1.37, 24.289], [4.395, 6.22, 19.932], [7.602, 9.203, 25.392], [5.847, 2.803, 25.82], [5.85, 1.367, 24.294], [0.6, 3.954, 25.387], [7.598, 2.482, 24.006], [4.044, 1.12, 20.176], [2.351, 6.62, 24.289], [7.541, 5.188, 21.687], [4.109, 10.459, 23.807], [5.728, 9.299, 21.336], [2.351, 8.056, 25.815], [4.106, 5.21, 23.808], [4.101, 3.954, 25.39], [3.803, 3.681, 20.574], [2.31, 5.896, 22.054], [0.758, 10.241, 21.657], [7.601, 7.733, 24.003], [1.643, 1.899, 17.746], [0.212, 6.234, 20.085], [7.6, 5.207, 23.809], [4.457, 9.197, 17.019], [9.361, 7.777, 20.621], [2.487, 2.453, 19.555], [4.103, 7.734, 24.001], [9.348, 1.368, 24.292], [5.428, 4.576, 16.619], [8.961, 3.518, 18.692], [3.193, 5.858, 14.905], [7.757, 6.517, 20.135], [7.6, 10.458, 23.81], [5.62, 2.466, 20.502], [5.85, 5.244, 25.766], [9.415, 1.138, 21.961], [5.972, 3.907, 21.853], [0.876, 3.455, 20.449], [0.599, 10.459, 23.805], [9.534, 2.287, 20.127], [9.354, 8.055, 25.815], [3.99, 10.348, 21.734], [4.104, 9.204, 25.39], [0.598, 2.483, 23.998], [0.43, 5.019, 21.641], [0.882, 0.977, 19.983], [5.821, 1.173, 22.176], [9.328, 6.377, 22.21], [5.852, 6.617, 24.293], [4.101, 2.484, 24.0], [9.35, 6.619, 24.291], [5.851, 10.494, 25.768], [2.352, 10.496, 25.758], [3.076, 9.253, 18.451], [2.348, 2.806, 25.813], [6.28, 9.448, 17.702], [4.242, 5.279, 21.704], [2.31, 1.095, 22.225], [9.351, 2.805, 25.817], [9.473, 9.131, 22.056], [5.125, 6.408, 15.327], [4.576, 6.975, 17.341], [9.211, 1.707, 15.309], [8.007, 0.303, 16.893], [4.119, 2.751, 18.162], [6.134, 7.982, 19.65], [1.613, 1.101, 14.846], [1.671, 8.964, 14.919], [2.384, 4.55, 18.406], [1.374, 6.814, 14.877], [0.373, 5.052, 17.82], [6.208, 4.075, 19.202], [7.26, 3.435, 17.384], [8.402, 4.693, 16.122], [1.319, 4.314, 12.32], [4.493, 8.552, 15.123], [5.881, 6.446, 22.195], [2.955, 2.473, 16.226], [3.22, 10.184, 14.108], [0.725, 10.318, 17.987], [9.614, 3.697, 14.726], [4.912, 4.177, 12.204], [2.186, 7.51, 19.351], [-0.074, 10.446, 14.355], [0.402, 8.892, 19.808], [7.456, 1.551, 20.242], [2.46, 9.098, 21.491], [1.228, 7.019, 17.378], [0.826, 4.145, 15.825], [9.595, 9.599, 16.238]]}, "run_times": ["melt and quench of 2 cells with the learned potential PET-MAD, 64 runs (174 atoms): 2,103 to 5,799 s each on 4 vCPUs (AMD EPYC, Intel Xeon).", "r²SCAN relaxation, 127 runs (174 atoms): 125 to 728 s each on 16 vCPUs (AMD EPYC, Intel Xeon).", "HSE06 single point, 4 runs (174 atoms): 515 to 901 s each on 16 vCPUs (AMD EPYC)."]}